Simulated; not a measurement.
{"formula": "CuGaO2", "space_group": "R-3m", "property": "band gap", "method": {"name": "HSE06, without phonons or spin–orbit coupling, but for the values that name the coupling", "program": "dft", "known_error": "In our tests on 80 compounds of Cu or Ag, HSE06 missed the measured gap by 0.35 eV on average, and was usually too narrow."}, "notes": ["HSE06's band edges were sought on its k-mesh, at points where the ground state's bands lie at or near their edges, and where its own levels pointed to a narrower gap. So a place that symmetry doesn't fix is usually taken from those bands, and is only rough.", "Coordinates of k are in the reciprocal axes of the conventional cell."], "structure": {"cell": {"a": 2.966, "c": 17.148}, "sites": [["Cu", "3a", 0, 0, 0], ["Ga", "3b", 0, 0, 0.5], ["O", "6c", 0, 0, 0.1079]], "relaxed_in": "r²SCAN", "starting_structure": "a calculated one from the Materials Project"}, "values": {"band_gap_eV": 2.45, "gap_type": "indirect", "valence_top_at": "near k = (0.27, 0.33, 1.48)", "conduction_bottom_at": "Γ", "least_direct_gap_eV": 3.83, "least_direct_gap_at": "Γ", "band_gap_with_spin_orbit_eV": 2.44}, "measured": ["Measured: band gap 2.55 eV (powder, optical absorption).", "Measured on GaCuO2 (Pna21): band gap 1.47 eV (powder, diffuse reflectance absorption edge)."], "ground_state": {"method": "r²SCAN", "program": "dft", "energy_above_hull_meV_per_atom": 0, "band_gap_eV": 1.3, "magnetic_order": "none"}, "notes_on_the_results": {"notes": ["The gap with spin–orbit coupling is HSE06's, less the 0.01 eV that the coupling takes from the gap in r²SCAN on this structure."]}, "run_times": {"this_property": ["HSE06 single point with band energies (4 atoms, 432 k-points, bands at 2 k-points): 17 s on 16 vCPUs (AMD EPYC).", "r²SCAN+SOC single point with band energies (4 atoms, 256 k-points, with a search for the band edges): 14 s on 4 vCPUs (AMD EPYC).", "Together these used 5.5 vCPU-minutes.", "Of these, the runs added for a study of the band edges with spin–orbit coupling used 56 vCPU-seconds."]}}